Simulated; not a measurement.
{"series": "Defects on Ga's site in GaN, at a charge of +2, as scatterers of heat", "what_changes": "the guest", "about": "These values are gathered from the members' own records, and the series may have further members that aren't given here. A pair of members is compared in the methods that have both. The methods disagree on it if two put it in opposite orders, each by more than any stated margin, and it's otherwise too close to tell if one is within that margin. Signs are counted likewise. A percentage is null where the mean size is within the margin. Agreement between methods doesn't show that they're right.", "quantities": [{"quantity": "the thermal resistivity that 1e20 defects per cm³ add at 300 K, in m K/kW", "methods_and_checks": ["Each value is from VASP's force constants in that method, our T-matrix for one defect, and phono3py's Boltzmann equation, with our own sum over the three lowest branches. HSE06 and PBEsol take part of their force constants from r²SCAN, so the three aren't independent. Scattering by free carriers is left out, and for dopants that give them the measured added resistivity is typically four times r²SCAN's. For other impurities r²SCAN's is typically off by a factor of 1.6, either way. Both missed our pass mark of 1.5. Defects nearly always lower the conductivity, so the tally of signs says little here."], "members": [{"member": "P", "r²SCAN": 2.74, "HSE06": 2.61, "PBEsol": 2.79}, {"member": "Mn", "r²SCAN": 2.29, "HSE06": 2.22, "PBEsol": 2.43}, {"member": "Co", "r²SCAN": 2.14, "HSE06": 2.13, "PBEsol": 2.23}, {"member": "As", "r²SCAN": 1.53, "HSE06": 1.49, "PBEsol": 1.53}, {"member": "Nb", "r²SCAN": 2.4, "HSE06": 2.35, "PBEsol": 2.6}, {"member": "Rh", "r²SCAN": 3.73, "HSE06": 3.33, "PBEsol": 3.91}, {"member": "Sb", "r²SCAN": 2.59, "HSE06": 2.43, "PBEsol": 2.7}, {"member": "Ta", "r²SCAN": 5.96, "HSE06": 5.8, "PBEsol": 6.25}, {"member": "Re", "r²SCAN": 7.27, "HSE06": 7.09, "PBEsol": 7.83}, {"member": "Ir", "r²SCAN": 7.92, "HSE06": 7.57, "PBEsol": 8.25}, {"member": "Bi", "r²SCAN": 7.21, "HSE06": 6.84, "PBEsol": 7.27}], "agreement": {"all methods": {"on_each_member's_sign": {"agree": 11, "disagree": 0}, "on_each_pair's_order": {"agree": 55, "disagree": 0}}, "HSE06 against r²SCAN": {"on_each_member's_sign": {"agree": 11, "disagree": 0}, "on_each_pair's_order": {"agree": 55, "disagree": 0}, "mean_difference": -0.175, "mean_absolute_difference_as_percent_of_the_mean_size": 4.2, "mean_absolute_difference_in_changes_between_members_as_percent_of_their_mean_size": 5.9}, "PBEsol against r²SCAN": {"on_each_member's_sign": {"agree": 11, "disagree": 0}, "on_each_pair's_order": {"agree": 55, "disagree": 0}, "mean_difference": 0.183, "mean_absolute_difference_as_percent_of_the_mean_size": 4.4, "mean_absolute_difference_in_changes_between_members_as_percent_of_their_mean_size": 6.5}}}, {"quantity": "the fall in the conductivity, as a mean over directions, at 300 K with 1e20 defects per cm³, in per cent", "methods_and_checks": ["Each value is from VASP's force constants in that method, our T-matrix for one defect, and phono3py's Boltzmann equation, with our own sum over the three lowest branches. HSE06 and PBEsol take part of their force constants from r²SCAN, so the three aren't independent. Scattering by free carriers is left out, and for dopants that give them the measured added resistivity is typically four times r²SCAN's. For other impurities r²SCAN's is typically off by a factor of 1.6, either way. Both missed our pass mark of 1.5. Defects nearly always lower the conductivity, so the tally of signs says little here."], "members": [{"member": "P", "r²SCAN": 39.3, "HSE06": 38.0, "PBEsol": 38.2}, {"member": "Mn", "r²SCAN": 35.2, "HSE06": 34.2, "PBEsol": 34.9}, {"member": "Co", "r²SCAN": 33.5, "HSE06": 33.3, "PBEsol": 33.0}, {"member": "As", "r²SCAN": 26.6, "HSE06": 25.9, "PBEsol": 25.3}, {"member": "Nb", "r²SCAN": 36.2, "HSE06": 35.5, "PBEsol": 36.5}, {"member": "Rh", "r²SCAN": 46.8, "HSE06": 43.8, "PBEsol": 46.4}, {"member": "Sb", "r²SCAN": 38.0, "HSE06": 36.3, "PBEsol": 37.3}, {"member": "Ta", "r²SCAN": 58.5, "HSE06": 57.6, "PBEsol": 58.0}, {"member": "Re", "r²SCAN": 63.2, "HSE06": 62.4, "PBEsol": 63.4}, {"member": "Ir", "r²SCAN": 65.2, "HSE06": 64.0, "PBEsol": 64.6}, {"member": "Bi", "r²SCAN": 63.0, "HSE06": 61.6, "PBEsol": 61.6}], "agreement": {"margin": 1.0, "all methods": {"on_each_member's_sign": {"agree": 11, "disagree": 0}, "on_each_pair's_order": {"agree": 50, "disagree": 0, "too_close_to_tell": 5}}, "HSE06 against r²SCAN": {"on_each_member's_sign": {"agree": 11, "disagree": 0}, "on_each_pair's_order": {"agree": 51, "disagree": 0, "too_close_to_tell": 4}, "mean_difference": -1.17, "mean_absolute_difference_as_percent_of_the_mean_size": 2.6, "mean_absolute_difference_in_changes_between_members_as_percent_of_their_mean_size": 4.8}, "PBEsol against r²SCAN": {"on_each_member's_sign": {"agree": 11, "disagree": 0}, "on_each_pair's_order": {"agree": 51, "disagree": 0, "too_close_to_tell": 4}, "mean_difference": -0.573, "mean_absolute_difference_as_percent_of_the_mean_size": 1.4, "mean_absolute_difference_in_changes_between_members_as_percent_of_their_mean_size": 3.9}}}, {"quantity": "the guest's mean stiffness against being moved alone, as a change in per cent from that of the atom that it replaces", "methods_and_checks": ["Each value is from VASP's force constants in that method, our T-matrix for one defect, and phono3py's Boltzmann equation, with our own sum over the three lowest branches. HSE06 and PBEsol take part of their force constants from r²SCAN, so the three aren't independent. Scattering by free carriers is left out, and for dopants that give them the measured added resistivity is typically four times r²SCAN's. For other impurities r²SCAN's is typically off by a factor of 1.6, either way. Both missed our pass mark of 1.5."], "members": [{"member": "P", "r²SCAN": 91.0, "HSE06": 101.0, "PBEsol": 94.0}, {"member": "Mn", "r²SCAN": 43.0, "HSE06": 40.0, "PBEsol": 46.0}, {"member": "Co", "r²SCAN": 27.0, "HSE06": 36.0, "PBEsol": 27.0}, {"member": "As", "r²SCAN": 70.0, "HSE06": 80.0, "PBEsol": 70.0}, {"member": "Nb", "r²SCAN": 81.0, "HSE06": 88.0, "PBEsol": 85.0}, {"member": "Rh", "r²SCAN": 4.0, "HSE06": 13.0, "PBEsol": 8.0}, {"member": "Sb", "r²SCAN": 67.0, "HSE06": 78.0, "PBEsol": 67.0}, {"member": "Ta", "r²SCAN": 104.0, "HSE06": 110.0, "PBEsol": 108.0}, {"member": "Re", "r²SCAN": 57.0, "HSE06": 62.0, "PBEsol": 61.0}, {"member": "Ir", "r²SCAN": 15.0, "HSE06": 25.0, "PBEsol": 21.0}, {"member": "Bi", "r²SCAN": 45.0, "HSE06": 53.0, "PBEsol": 45.0}], "agreement": {"margin": 2.0, "all methods": {"on_each_member's_sign": {"agree": 11, "disagree": 0}, "on_each_pair's_order": {"agree": 53, "disagree": 0, "too_close_to_tell": 2}}, "HSE06 against r²SCAN": {"on_each_member's_sign": {"agree": 11, "disagree": 0}, "on_each_pair's_order": {"agree": 53, "disagree": 0, "too_close_to_tell": 2}, "mean_difference": 7.45, "mean_absolute_difference_as_percent_of_the_mean_size": 14.6, "mean_absolute_difference_in_changes_between_members_as_percent_of_their_mean_size": 10.5}, "PBEsol against r²SCAN": {"on_each_member's_sign": {"agree": 11, "disagree": 0}, "on_each_pair's_order": {"agree": 54, "disagree": 0, "too_close_to_tell": 1}, "mean_difference": 2.55, "mean_absolute_difference_as_percent_of_the_mean_size": 4.6, "mean_absolute_difference_in_changes_between_members_as_percent_of_their_mean_size": 6.4}}}]}